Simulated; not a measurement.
{"series": "Permittivity and gap: perovskite ATiO₃ with 1 Ca for A and 1 Zr for Ti in 8 formula units, with its cations in a quasi-random order, stress-free", "what_changes": "A", "about": "These values are gathered from the members' own records, and the series may have further members that aren't given here. A pair of members is compared in the methods that have both. The methods disagree on it if two put it in opposite orders, each by more than any stated margin, and it's otherwise too close to tell if one is within that margin. Signs are counted likewise. A percentage is null where the mean size is within the margin. Agreement between methods doesn't show that they're right.", "quantities": [{"quantity": "1000 over the mean static permittivity", "methods_and_checks": [{"for": ["Ba"], "about": "DFT in VASP at 0 K, in small ordered cells, from structures that the learned potential PET-MAD proposed. Each functional has its own relaxations. A ferroelectric cell's permittivity is that of one frozen domain. So a dopant or strain that makes it more polar can lower it here, and yet raise it at room temperature, by bringing the Curie point nearer. No such permittivity has a check against measurements. Of the checks against measurements that bear on such cells, r²SCAN+rVV10 passed 2 and missed 3, as the members' records say. It missed the check of changes with doping and alloying. A doped cell is one arrangement in one shape of cell, either of which can decide the sign of a change."}, {"for": ["Sr"], "about": "DFT in VASP at 0 K, in small ordered cells, from structures that the learned potential PET-MAD proposed. Each functional has its own relaxations. A ferroelectric cell's permittivity is that of one frozen domain. So a dopant or strain that makes it more polar can lower it here, and yet raise it at room temperature, by bringing the Curie point nearer. No such permittivity has a check against measurements. Of the checks against measurements that bear on such cells, r²SCAN+rVV10 passed 2 and missed 3, as the members' records say. It missed the check of changes with doping and alloying. A doped cell is one arrangement in one shape of cell, either of which can decide the sign of a change. Undoped SrTiO₃ is slightly ferroelectric here in r²SCAN+rVV10 and PBEsol, but not in the LDA, so a change that undoes this can raise its permittivity. The real crystal isn't polar even when cold, because of its ions' quantum motion, which is left out here."}], "members": [{"member": "Ba", "note": "By formal charges, its ions' shifts give a polarisation in µC/cm² of 23.8 in r²SCAN+rVV10, 24.5 in PBEsol and 21.9 in the LDA. Its own record lists a doubt.", "r²SCAN+rVV10": 20.2, "PBEsol": 17.1, "LDA": 13.5}, {"member": "Sr", "note": "By formal charges, its ions' shifts give a polarisation in µC/cm² of 16.1 in r²SCAN+rVV10, 18.5 in PBEsol and 13.4 in the LDA. Its own record lists a doubt.", "r²SCAN+rVV10": 9.2, "PBEsol": 10.1, "LDA": 5.8}], "agreement": {"margin": 0.4, "all methods": {"on_each_member's_sign": {"agree": 2, "disagree": 0}, "on_each_pair's_order": {"agree": 1, "disagree": 0}}, "PBEsol against r²SCAN+rVV10": {"on_each_member's_sign": {"agree": 2, "disagree": 0}, "on_each_pair's_order": {"agree": 1, "disagree": 0}, "mean_difference": -1.1, "mean_absolute_difference_as_percent_of_the_mean_size": 13.6, "mean_absolute_difference_in_changes_between_members_as_percent_of_their_mean_size": 36.4}, "LDA against r²SCAN+rVV10": {"on_each_member's_sign": {"agree": 2, "disagree": 0}, "on_each_pair's_order": {"agree": 1, "disagree": 0}, "mean_difference": -5.05, "mean_absolute_difference_as_percent_of_the_mean_size": 34.4, "mean_absolute_difference_in_changes_between_members_as_percent_of_their_mean_size": 30.0}}}, {"quantity": "the permittivity between fields of ±1 MV/cm along the most polarisable axis", "methods_and_checks": ["DFT in VASP at 0 K, in small ordered cells, from structures that the learned potential PET-MAD proposed. Each functional has its own relaxations. Of the checks against measurements that bear on such cells, r²SCAN+rVV10 passed none and missed 1, as the members' records say. A doped cell is one arrangement in one shape of cell, either of which can decide the sign of a change."], "members": [{"member": "Ba", "note": "Its own record lists a doubt.", "r²SCAN+rVV10": 51.8, "PBEsol": 60.6, "LDA": 102.0}, {"member": "Sr", "note": "The field switches it in every functional. Its own record lists a doubt.", "r²SCAN+rVV10": 196.0, "PBEsol": 206.0, "LDA": 183.0}], "agreement": {"margin": 5.5, "all methods": {"on_each_member's_sign": {"agree": 2, "disagree": 0}, "on_each_pair's_order": {"agree": 1, "disagree": 0}}, "PBEsol against r²SCAN+rVV10": {"on_each_member's_sign": {"agree": 2, "disagree": 0}, "on_each_pair's_order": {"agree": 1, "disagree": 0}, "mean_difference": 9.4, "mean_absolute_difference_as_percent_of_the_mean_size": 7.6, "mean_absolute_difference_in_changes_between_members_as_percent_of_their_mean_size": 0.8}, "LDA against r²SCAN+rVV10": {"on_each_member's_sign": {"agree": 2, "disagree": 0}, "on_each_pair's_order": {"agree": 1, "disagree": 0}, "mean_difference": 18.6, "mean_absolute_difference_as_percent_of_the_mean_size": 25.5, "mean_absolute_difference_in_changes_between_members_as_percent_of_their_mean_size": 43.8}}}, {"quantity": "the gap, in eV", "methods_and_checks": ["DFT in VASP at 0 K, in small ordered cells, from structures that the learned potential PET-MAD proposed. Each functional has its own relaxations, but for the hybrids and any G₀W₀, which are on the r²SCAN+rVV10 structures. Of the checks against measurements that bear on such cells, HSE06 passed 1 and missed none, as the members' records say. A doped cell is one arrangement in one shape of cell, either of which can decide the sign of a change."], "members": [{"member": "Ba", "note": "Its own record lists a doubt.", "r²SCAN+rVV10": 2.85, "PBEsol": 2.44, "LDA": 2.3, "HSE06": 3.99, "dielectric-dependent hybrid": 4.06}, {"member": "Sr", "note": "Its own record lists a doubt.", "r²SCAN+rVV10": 2.62, "PBEsol": 2.27, "LDA": 2.16, "HSE06": 3.76, "dielectric-dependent hybrid": 3.79}], "agreement": {"margin": 0.02, "all methods": {"on_each_member's_sign": {"agree": 2, "disagree": 0}, "on_each_pair's_order": {"agree": 1, "disagree": 0}}, "PBEsol against r²SCAN+rVV10": {"on_each_member's_sign": {"agree": 2, "disagree": 0}, "on_each_pair's_order": {"agree": 1, "disagree": 0}, "mean_difference": -0.38, "mean_absolute_difference_as_percent_of_the_mean_size": 13.9, "mean_absolute_difference_in_changes_between_members_as_percent_of_their_mean_size": 26.1}, "LDA against r²SCAN+rVV10": {"on_each_member's_sign": {"agree": 2, "disagree": 0}, "on_each_pair's_order": {"agree": 1, "disagree": 0}, "mean_difference": -0.505, "mean_absolute_difference_as_percent_of_the_mean_size": 18.5, "mean_absolute_difference_in_changes_between_members_as_percent_of_their_mean_size": 39.1}, "HSE06 against r²SCAN+rVV10": {"on_each_member's_sign": {"agree": 2, "disagree": 0}, "on_each_pair's_order": {"agree": 1, "disagree": 0}, "mean_difference": 1.14, "mean_absolute_difference_as_percent_of_the_mean_size": 41.7, "mean_absolute_difference_in_changes_between_members_as_percent_of_their_mean_size": 0.0}, "dielectric-dependent hybrid against r²SCAN+rVV10": {"on_each_member's_sign": {"agree": 2, "disagree": 0}, "on_each_pair's_order": {"agree": 1, "disagree": 0}, "mean_difference": 1.19, "mean_absolute_difference_as_percent_of_the_mean_size": 43.5, "mean_absolute_difference_in_changes_between_members_as_percent_of_their_mean_size": 17.4}}}]}